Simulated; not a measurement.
{"formula": "Ba6MgAu2", "space_group": "Immm", "property": "Mössbauer parameters", "of": {"nucleus": "197Au"}, "method": {"name": "r²SCAN", "program": "dft", "known_error": "Those of linear gold(I) were 11 to 38% too small, and those of square-planar gold(III) up to 1.9 mm/s off, most of all where the measured one is near zero. These runs use the DFT code's usual PAW data, as the ground state did."}, "notes": ["The hyperfine field rests on the calculated magnetic order, leaves out its orbital and dipolar parts, which can be as large, and isn't given as a value. It has hardly been tested at this nucleus, and may be several times off.", "Spin–orbit coupling is left out, which can move the gradients at and beside Au. In our tests it moved some heavy elements' by next to nothing, and Bi's in Bi₂Se₃ by over half.", "The gradients are those of the magnetic state, whose order, uneven filling of the orbitals or slight distortion can give a site a gradient or an asymmetry that the structure's symmetry forbids.", "Where the asymmetry is near 1, the signs and Vzz's axis say little.", "The line was fitted to shifts from −1.47 to +2.45 mm/s, so one outside that range may be further off.", "The remaining notes are on the crystal's structure and ground state.", "r²SCAN can give a metal moments that are too large, or that the real one lacks, and can choose the wrong order."], "values": {"sites": {"Au1": {"isomer_shift_mm_per_s": null, "quadrupole_splitting_mm_per_s": 1.08, "Vzz_1e21_V_per_m2": 9.38, "asymmetry": 0.74, "Vzz_axis": "along c", "contact_hyperfine_field_T": null}, "Au2": {"isomer_shift_mm_per_s": null, "quadrupole_splitting_mm_per_s": 1.47, "Vzz_1e21_V_per_m2": 12.1, "asymmetry": 0.94, "Vzz_axis": "along a", "contact_hyperfine_field_T": null}}}, "structure": {"cell": {"a": 11.013, "b": 11.697, "c": 12.312}, "sites": [["Ba", "8l", 0, 0.1888, 0.2385], ["Ba", "8m", 0.3179, 0, 0.3372], ["Ba", "8n", 0.2886, 0.1735, 0], ["Mg", "2a", 0, 0, 0], ["Mg", "2c", 0.5, 0.5, 0], ["Au", "4g", 0, 0.3203, 0], ["Au", "4j", 0.5, 0, 0.1239]], "relaxed_in": "r²SCAN", "starting_structure": "a calculated one from the Alexandria database"}, "ground_state": {"method": "r²SCAN", "program": "dft", "energy_above_hull_meV_per_atom": null, "magnetic_order": "ferromagnetic"}, "notes_on_the_results": {"notes": ["The parameters are for atoms at rest. Velocities are for the γ ray of 77.3 keV. The splitting has the sign of eQVzz, for the ground level's tabulated quadrupole moment Q of +547 mb (Stone, IAEA, INDC(NDS)-0833, 2021). A site's number counts its element's sites in the structure's order.", "At Au1 the isomer shift comes out as +7.02 mm/s.", "At Au1 the calculation gives a contact hyperfine field of +46.4 T, counted as positive along the crystal's net spin moment.", "At Au2 the isomer shift comes out as +6.98 mm/s.", "At Au2 the calculation gives a contact hyperfine field of +7.3 T, counted as positive along the crystal's net spin moment.", "By Löwdin's projections in the DFT code, Au1's d orbitals hold 9.71 electrons, and dxy + dx²−y² − (dxz + dyz)/2 − dz² is +0.02, with z along the axis of Vzz; Au2's d orbitals hold 9.72 electrons, and dxy + dx²−y² − (dxz + dyz)/2 − dz² is +0.01, with z along the axis of Vzz. These counts move charge from anions to cations, so they compare only between sites with like neighbours, and to about 0.03 electron. A positive imbalance makes Vzz more positive, but uneven p orbitals, which aren't counted, often outweigh it.", "The isomer shift is against a source in Pt, from the density at the nucleus by a straight line that is fitted to the measured shifts of 12 sites. It misses those by nearly a fifth of their range, so the shift isn't given as a value.", "The remaining notes are on the crystal's structure and ground state.", "We don't give the energy above the hull, which is in doubt."]}, "run_times": {"this_property": ["r²SCAN single point with electric field gradients (18 atoms, 256 k-points, spin-polarised): 12 min on 16 vCPUs (Intel Xeon).", "r²SCAN single point with electric field gradients on a coarser k-mesh as a check (18 atoms, 108 k-points, spin-polarised): 3.1 min on 16 vCPUs (Intel Xeon).", "r²SCAN single point, 2 runs (18 atoms, 108 k-points, spin-polarised): 4.5 to 11 min each on 16 vCPUs (AMD EPYC).", "Together these used 8.2 vCPU-hours."]}}